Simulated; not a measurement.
{"kind": "the pinning of a ferroelectric domain wall by a point defect", "material": "ZrO₂", "phase": "the polar orthorhombic phase (Pca2₁), with its long axis a, its polar and spacer layers of oxygen stacked along b, and its polar axis c. Its non-polar parent is taken as the cubic fluorite", "condition": "on its own relaxed lattice", "wall": "180° wall on (010), with the tetragonal pattern kept and the polar layers in register", "domains": "B is A under the operation (−a,b,−c) about a cation's site of the cubic fluorite. The tetragonal pattern is the oxygen columns' alternating shift along a.", "route": "As the wall moves, each oxygen stays within its own tetrahedron of cations.", "defect": "Al in place of Zr, with a charge of −1", "site": "at (0, 0, 0) of the non-polar parent's cell", "method": "Plane-wave PAW DFT at 0 K, with no applied field and no zero-point energy, in our DFT code, whose builds are named with the runs below. The main method is r²SCAN+rVV10, on whose forces the structures were relaxed. The periodic cell has 264 sites and two walls, and is 56 Å long. Its vectors are held at the clean cell's, midway through a step. The defect repeats every 7.3 Å along the wall, one to 54 Å², and every energy is for that area. A uniform background balances its charge, with no correction. Its images make a charged sheet, whose field can attract a wall that is more polarisable than a domain. One wall was put at 4 places, 5.1 Å apart. At each, the defect began on its own site, wherever the switching had carried that, and its diffusion wasn't searched. Deep in a domain the defect lies 16.5 Å or more from either wall. Each time DFT relaxed it, the learned potential PET-MAD then relaxed 11 shaken copies, and DFT tried the lowest other forms that it found, and those from the wall's other places, if any. PET-MAD also relaxed up to 8 starts each time with one nearby oxygen moved by about 1 Å. DFT tried up to three low forms from those, and any like forms from the other places, short of a hop, which lowered none of the structures. A wall's stated distance leaves out any slide or lean of under a fifth of a step. At its lowest place, the host's moves and any empty site count from a clean cell whose wall lies only about there, which can shift them by 0.1 Å or more. A climbing elastic band joins each place to the next. It began on the clean wall's path, and on another too where PET-MAD found a lower one from other orders of the moving rows. The values in r²SCAN, PBEsol, LDA and HSE06 are single points on the main method's structures, stretched to each one's own lattice, which tend to agree better than separate relaxations would. At this wall the LDA can favour the form halfway through a step, where it usually has no point. So its barriers, which count from a band's ends, can lie far under its highest climbs, as they did by 21 to 69% in three alloys that are rich in Zr. Our DFT code's energies are on a shifted 2×2×1 k-mesh, at a cutoff of 540 eV (510 in HSE06). Its search for lower electronic states was on for each of those points, which were closed shells, without spin.", "numerical_checks": "For 55 cases in AlN, GaN and ZnO, a cell of 1.5 or 2 times the area, with longer columns, changed 54 bindings by 0.012 eV on average (7% of their mean size, and 0.15 eV at most, though some under 0.04 eV rose by half or more), and one by 0.22 eV, or 46% (GaN's N vacancy with a charge of +3, which took another form in the wider cell). But the barrier through the defect, less the clean wall's, fell in 46 of the 47 that have one, on average by about 100% of its mean size, and in nine enough to change its sign. For three defects in PbTiO₃, at 2.25 times the area, those two changes were 27% and 87%. For six at HfO₂'s Pbca wall, at twice the area, they were 7% and 104%, and for a charged vacancy the second changed sign. At another of HfO₂'s (010) walls three bindings fell by 8 to 38%, most for a charged vacancy that had held the wall partway through a step. So barriers, and such bindings, hold only for the cell that is named. Other walls of fluorites, and the niobates, hadn't been compared so. In 16 cases VASP's bindings on the same structures differed by 4% on average. Three times as many shaken copies changed none of 15 defects in AlN, HfO₂ and PbTiO₃ by over 1 meV, but shakes can miss a lower form altogether. Only fluorites can have had such starts, and the method says if they did. ", "series": ["The 180° wall on (010), with the tetragonal pattern kept and the polar layers in register, moving so that each oxygen stays within its own tetrahedron of cations, in ZrO₂, on its own relaxed lattice, with a defect at (0, 0, 0) of the non-polar parent's cell, in a supercell of 264 sites, changing the defect", "The 180° wall on (010), with the tetragonal pattern kept and the polar layers in register, moving so that each oxygen stays within its own tetrahedron of cations, with Al in place of a cation, with a charge of −1, at (0, 0, 0) of the non-polar parent's cell, in a supercell of 264 sites, changing the crystal"], "lab_check": "No measured wall energy, barrier or binding energy was found for HfO₂ or ZrO₂, so these values are unchecked. Of the first twelve 180° walls calculated in Hf₀.₅Zr₀.₅O₂, the main method's lowest is the one that is locally Pbca, which is the one that has been imaged (PMC8814215). That is a weak test, since earlier calculations agree. A preprint's line scans find more La at two of HfO₂'s walls than in the domains (arXiv:2603.15041), and our mark, set beforehand, was that La paired with a vacancy binds by over 0.05 eV at more than half of the walls. It does so at four of the six that were calculated, one of them by only 0.07 eV, and the other two give no binding, since the vacancy hops. That too is weak, as it tests only a sign, and our rule for telling a hop was settled after those runs.", "doubts": ["Some of these results are doubtful; see the notes after them."], "frame": "The wall lies in the xy plane, with the domain A above it and B below, and a step moves it upwards, so that B grows. From the non-polar parent, A's cations are shifted against its anions towards +x, and B's towards −x, and at a 90° wall both towards +z as well. A row is a line of atoms along x.", "meanings": "The binding energy is how far the lowest of the wall's places lies below the defect deep in the domain that it prefers. It's about zero or negative for a defect that repels the wall. The highest climb is the largest rise from any place to a later one as the wall passes, where steps beyond those calculated are taken to have the clean barrier.", "binding_energy_eV": {"r²SCAN+rVV10": 0.431, "r²SCAN": 0.433, "PBEsol": 0.38, "LDA": 0.397, "HSE06": 0.421}, "energy_deep_in_B_less_that_deep_in_A_eV": {"r²SCAN+rVV10": 0.0, "r²SCAN": 0.0, "PBEsol": 0.0, "LDA": 0.0, "HSE06": -0.001}, "clean_wall's_barrier_eV": {"r²SCAN+rVV10": 0.096, "r²SCAN": 0.056, "PBEsol": 0.098, "LDA": 0.174, "HSE06": 0.041}, "barrier_of_the_step_through_the_defect_upwards_and_downwards_eV": {"r²SCAN+rVV10": [0.249, 0.115], "r²SCAN": [0.252, 0.115], "PBEsol": [0.241, 0.116], "LDA": [0.234, 0.09], "HSE06": [0.259, 0.123]}, "highest_climb_to_pass_the_defect_upwards_and_downwards_eV": {"r²SCAN+rVV10": [0.527, 0.527], "r²SCAN": [0.489, 0.49], "PBEsol": [0.479, 0.478], "LDA": [0.571, 0.571], "HSE06": [0.461, 0.462]}, "agreement": "The methods agree on the sign of the defect's binding energy to the wall, and span 12% of the largest value. The methods disagree on the sign of the barrier of the step through the defect, as the mean of its two directions, less the clean wall's, and span 108% of the largest value. The methods agree on the sign of the highest climb to pass the defect, in the harder direction, less the clean wall's barrier, and span 12% of the largest value.", "as_the_wall_passes": {"states": ["defect deep in A", "wall 4.2 Å below the defect", "top of band 1", "wall 1.3 Å below the defect", "top of band 2", "wall 3.7 Å above the defect", "top of band 3", "wall 6.6 Å above the defect", "defect deep in B"], "energies_eV": {"r²SCAN+rVV10": [0.0, -0.293, -0.282, -0.431, -0.183, -0.297, -0.123, -0.128, 0.0], "r²SCAN": [0.0, -0.281, -0.286, -0.433, -0.181, -0.296, -0.12, -0.113, 0.0], "PBEsol": [0.0, -0.231, -0.218, -0.38, -0.14, -0.256, -0.071, -0.078, 0.0], "LDA": [0.0, -0.294, -0.251, -0.397, -0.163, -0.253, -0.092, -0.122, 0.0], "HSE06": [0.0, -0.255, -0.267, -0.422, -0.162, -0.285, -0.099, -0.087, -0.001]}}, "in_r²SCAN+rVV10": {"clean_wall_energy_mJ_per_m2": 309, "single_domain": {"lattice_Å": {"a": 5.271, "b": 5.06, "c": 5.083}, "change_of_polarisation_as_the_wall_passes_by_Berry_phases_µC_per_cm2": 107.4}, "deep_in_A": {"Al in place of Zr": {"distances_to_the_nearest_counter_ions_Å": [1.9, 1.91, 1.98, 1.99, 2.08, 2.08, 2.79, 3.31], "Bader_charge": 2.6}, "furthest_move_of_a_host_atom": "O, by 0.31 Å"}, "deep_in_B": {"Al in place of Zr": {"distances_to_the_nearest_counter_ions_Å": [1.9, 1.91, 1.98, 1.99, 2.07, 2.08, 2.79, 3.31], "Bader_charge": 2.6}, "furthest_move_of_a_host_atom": "O, by 0.31 Å"}, "at_the_lowest_of_the_wall's_places": {"Al in place of Zr": {"distances_to_the_nearest_counter_ions_Å": [1.83, 1.85, 1.85, 1.85, 2.56, 2.61, 2.62, 2.72], "Bader_charge": 2.58}, "furthest_move_of_a_host_atom": "O, by 0.32 Å"}}, "from_the_last_filled_level_to_the_first_empty_one_on_the_k-mesh_deep_in_A_deep_in_B_and_at_the_lowest_place_eV": {"about": "The charged sheet bends the bands across this cell, which can narrow these by 1 eV or more, and in a squat cell its images can widen them. So they're neither the crystal's gap nor a lone defect's level.", "r²SCAN+rVV10": [4.0, 4.0, 4.02], "HSE06": [5.06, 5.06, 5.07], "with_the_walls_and_no_defect": {"r²SCAN+rVV10": 4.56, "HSE06": 5.69}}, "structure_in_r²SCAN+rVV10": {"about": "The atoms within 3.9 Å of the defect at the lowest of the wall's places, in Å from it.", "atoms": ["Al 0.000 0.000 0.000", "O 1.042 -0.944 -1.175", "O -1.166 0.935 -1.082", "O -1.113 -1.033 1.053", "O 1.093 1.002 1.110", "O 1.421 -1.664 1.321", "O 1.393 1.639 -1.470", "O -1.445 1.562 1.528", "O -1.496 -1.731 -1.467", "Zr 2.429 -0.090 2.391", "Zr 2.416 -0.038 -2.453", "Zr -2.505 -0.122 2.403", "Zr -0.047 -2.524 2.424", "Zr -2.481 -0.007 -2.471", "Zr -2.501 2.533 0.059", "Zr 2.525 2.559 -0.051", "O 0.740 -0.722 3.500", "Zr -0.023 2.658 -2.514", "Zr -0.034 -2.664 -2.514", "Zr -0.057 2.781 2.462", "Zr -2.557 -2.713 -0.051", "Zr 2.582 -2.739 0.059"]}, "notes_on_the_results": {"doubts": ["At 2 of its places the flat wall was no minimum, and all or part of it moved with no barrier."]}, "run_times": ["r²SCAN+rVV10 relaxation of the unit cell in our DFT code, with starts or steps proposed by the learned potential PET-MAD, and its Berry phases (12 atoms): 42 s on 8 vCPUs (AMD EPYC).", "r²SCAN+rVV10 relaxations and elastic bands of a clean wall in our DFT code, with starts or steps proposed by the learned potential PET-MAD and a rough term for long-range fields (132 atoms): 6,799 s on 16 vCPUs (Intel Xeon).", "r²SCAN+rVV10 single points in our DFT code, with a search for lower electronic states, 3 runs (132 to 264 atoms): 1,105 to 4,072 s each on 16 vCPUs (Intel Xeon, Intel Xeon 6975P-C).", "r²SCAN+rVV10 relaxations and elastic bands of the clean wall in the defect's cell, in our DFT code, with starts or steps proposed by the learned potential PET-MAD (264 atoms): 3,686 s on 32 vCPUs (Intel Xeon).", "r²SCAN+rVV10 relaxations of the defect with the wall at one place, in our DFT code, with starts or steps proposed by the learned potential PET-MAD, 6 runs (264 atoms): 432 to 1,354 s each on 16 vCPUs (Intel Xeon).", "r²SCAN+rVV10 relaxations in our DFT code, where the defect's forms at the wall's places differed, from each other's (264 atoms): 6,866 s on 16 vCPUs (Intel Xeon).", "a search by the learned potential PET-MAD for forms of the defect with one anion moved far, and r²SCAN+rVV10 relaxations in our DFT code of any low ones, 6 runs: 12 to 206 s each on 16 vCPUs (Intel Xeon).", "r²SCAN+rVV10 elastic bands of one step of the wall, in our DFT code, with starts or steps proposed by the learned potential PET-MAD, 3 runs (264 atoms): 3,341 to 7,467 s each on 16 vCPUs (Intel Xeon).", "r²SCAN relaxation of the unit cell in our DFT code, with starts or steps proposed by the learned potential PET-MAD, and its Berry phases (12 atoms): 49 s on 8 vCPUs (AMD EPYC).", "r²SCAN single points in our DFT code, with a search for lower electronic states, 2 runs (264 atoms): 2,445 to 4,195 s each on 16 vCPUs (Intel Xeon).", "PBEsol relaxation of the unit cell in our DFT code, with starts or steps proposed by the learned potential PET-MAD, and its Berry phases (12 atoms): 51 s on 8 vCPUs (AMD EPYC).", "PBEsol single points in our DFT code, with a search for lower electronic states, 2 runs (264 atoms): 599 to 1,112 s each on 16 vCPUs (Intel Xeon).", "LDA relaxation of the unit cell in our DFT code, with starts or steps proposed by the learned potential PET-MAD, and its Berry phases (12 atoms): 42 s on 8 vCPUs (AMD EPYC).", "LDA single points in our DFT code, with a search for lower electronic states, 2 runs (264 atoms): 465 to 545 s each on 16 vCPUs (AMD EPYC, Intel Xeon).", "HSE06 relaxation of the unit cell in our DFT code, with starts or steps proposed by the learned potential PET-MAD (12 atoms): 51 s on 8 vCPUs (AMD EPYC).", "HSE06 single points in our DFT code, with a search for lower electronic states, 2 runs (264 atoms): 8,848 to 11,315 s each on 32 vCPUs (Intel Xeon)."]}